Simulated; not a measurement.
{"formula": "AgMn4O8", "space_group": "I4/m", "property": "surface energy and work function", "of": {"face": "(1 0 0)", "terminations": ["Ag, with O at 0.42 Å beneath it as cut", "O, with MnO at 1.04 Å beneath it as cut"]}, "method": {"name": "r²SCAN on a slab", "program": "dft", "known_error": "In our r²SCAN tests on four faces of Fe and Ni, work functions were 0.25 to 1.0 eV too low, and Fe's mean surface energy matched measurement; other magnets' are untested."}, "notes": ["The slab was started in the crystal's magnetic order, and no other was tried at the face.", "The surface stress is rough: in our test on one face of a metal, it went from 0.8 to 1.9 N/m with the mesh and the thickness.", "The moments are sizes, for each element's outermost atoms, however deep those lie. Each is within a sphere whose radius is about 0.4 of its atom's shortest bond, so a change in that bond at the face changes the value by that alone.", "The cut breaks 7.3 Ag–O (2.42 Å) and 7.3 Mn–O (1.86 Å) bonds per nm², for the two new faces together.", "The slab's two sides differ, so its energy and stress are their means, and any pair of numbers is in the order of the terminations.", "The slab's atoms weren't shaken in DFT, so any distortion that orders the orbitals at the face may have been missed. In our tests with a U on six faces whose ions have a choice of orbitals, shaking lowered two surface energies, by 12 and 23%.", "The slab is bare and stoichiometric. A learned potential (PET-OMat) chose its cut and starting positions, from which r²SCAN relaxed it, with its middle held. A reconstruction may have been missed, and no other thickness was tried.", "The remaining notes are on the crystal's structure and ground state.", "Without a U, r²SCAN can turn an insulating oxide or halide with moments into a metal.", "r²SCAN can give a metal moments that are too large, or that the real one lacks, and can choose the wrong order."], "caution": "Some of these results are doubtful; see the notes after them.", "values": {"mean_surface_energy_J_per_m2": 0.79, "work_function_eV": [4.49, 6.96], "mean_tensile_surface_stress_averaged_over_directions_N_per_m": 0.8, "outer_atoms_move_out_from_slab_middle_A": [{"Ag": -0.36}, {"O": 0.01}], "moment_within_spheres_of_topmost_atoms_μB": [{"Mn": 3.14}, {"Mn": 3.13}], "their_moment_within_spheres_in_the_crystal_μB": [{"Mn": 2.4}, {"Mn": 2.4}]}, "structure": {"cell": {"a": 9.685, "c": 2.843}, "sites": [["Ag", "2a", 0, 0, 0], ["Mn", "8h", 0.1674, 0.3511, 0], ["O", "8h", 0.1524, 0.8022, 0], ["O", "8h", 0.1625, 0.543, 0]], "relaxed_in": "r²SCAN", "starting_structure": "a calculated one from the Open Quantum Materials Database", "slab": {"atoms": 39, "thickness_A": 14.5, "surface_cell": {"a": 2.84, "b": 9.68, "gamma": 90.0}}}, "ground_state": {"method": "r²SCAN", "program": "dft", "energy_above_hull_meV_per_atom": 15, "magnetic_order": "antiferromagnetic"}, "notes_on_the_results": {"notes": ["In r²SCAN+U (U = 1.7 eV on Mn) the crystal is a metal. Here it's relaxed and cut without the U, which our slabs keep only for closed shells, or for magnets with a clear gap. The slab's d or f electrons may still have settled in other orbitals than the crystal's, which isn't checked directly.", "Another cut of this face gives 0.63 J/m².", "The remaining notes are on the crystal's structure and ground state.", "Against the structure on which the magnetic orders were first compared, the lowest one's relaxation strains the crystal by up to 2.1%.", "The ground state's Fermi level lies about 0.5 eV above a gap of about 1.0 eV, with 1 electron between them for every 13 atoms."]}, "run_times": {"this_property": ["The learned potential PET-OMat, first guess at the structure, which DFT may not use (13 atoms): 12 s on 4 vCPUs (AMD EPYC).", "The learned potential PET-OMat, screening and relaxations of candidate slabs, 4 runs: from 82 s (at most 96 atoms, 1 face) to 5.2 min (at most 96 atoms, 13 faces) on 16 vCPUs (AMD EPYC), summing to 10 min.", "r²SCAN relaxation in a fixed cell, 5 runs (spin-polarised, cell with vacuum): from 3.2 min (52 atoms, 42 k-points, 6 steps) to 15 min (78 atoms, 28 k-points, 9 steps) on 16 vCPUs (Intel Xeon), summing to 31 min.", "r²SCAN single point, 10 runs (spin-polarised): from 90 s (13 atoms, 1,596 k-points) to 8.0 min (78 atoms, 60 k-points, cell with vacuum) on 16 vCPUs (Intel Xeon), summing to 37 min.", "Together these used 21 vCPU-hours.", "These runs were for 5 cuts of its faces together."]}}